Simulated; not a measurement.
{"formula": "YCrTiO5", "space_group": "Pbam", "property": "relaxed structure and formation energy", "method": {"name": "r²SCAN+U (U = 1 eV on Cr and 1.4 eV on Ti)", "program": "dft", "known_error": "On oxides and halides with a U in our tests, it missed measured formation enthalpies by 0.03 eV per atom and volumes by 1% on average. Its competing phases and elements may have used any of our builds. Put on one zero, their energies agreed within 0.13 meV per atom in nine of ten, but about one magnetic run in fifty ended in another state."}, "notes": ["A learned potential took the relaxation's first steps, and DFT finished it. No distortion of lower symmetry was looked for, except any that an order of spins or orbitals brings, so the crystal may be unstable against one.", "The hull is built from a list of measured and predicted phases of these elements, in the same method. Most of those were relaxed by a learned potential and then loosely by DFT, which in a few left the potential's cell as it was.", "The energies of the metals with a U, and of O₂, F₂ and Cl₂, each have a shift that is fitted to measured formation enthalpies.", "A label such as O1 counts that element's sites, in the structure's order.", "The formation energy is relative to hcp Y (ferromagnetic in r²SCAN, unlike the real metal; the moments lower that metal by about 40 meV per Y atom), Cr's fitted energy, Ti's fitted energy and O₂'s fitted energy.", "Our list of phases has no other structure of this formula, so none was compared.", "In our tests on oxides, the gap in r²SCAN with a U missed measured ones by 0.5 eV on average, and was about as often too wide as too narrow.", "r²SCAN+U can choose the wrong magnetic order, or give one to a crystal that really has none."], "structure": {"cell": {"a": 7.393, "b": 8.529, "c": 5.763}, "sites": [["Y", "4g", 0.1398, 0.3298, 0], ["Cr", "4e", 0, 0, 0.2448], ["Ti", "4h", 0.1184, 0.647, 0.5], ["O", "4f", 0, 0.5, 0.2787], ["O", "4g", 0.1674, 0.0603, 0], ["O", "4h", 0.1563, 0.078, 0.5], ["O", "8i", 0.1105, 0.7894, 0.2468]], "relaxed_in": "r²SCAN+U (U = 1 eV on Cr and 1.4 eV on Ti)", "before_relaxation": {"source": "a guess, made by putting other elements into another crystal's structure, and relaxing or resizing it with learned potentials", "space_group": "Pbam", "cell": {"a": 7.389, "b": 8.513, "c": 5.783}, "sites": [["Y", "4g", 0.1395, 0.3293, 0], ["Cr", "4e", 0, 0, 0.245], ["Ti", "4h", 0.1182, 0.6468, 0.5], ["O", "4f", 0, 0.5, 0.2787], ["O", "4g", 0.167, 0.059, 0], ["O", "4h", 0.156, 0.0758, 0.5], ["O", "8i", 0.1093, 0.789, 0.2464]]}}, "values": {"formation_energy_eV_per_atom": -3.281, "energy_above_hull_meV_per_atom": 0, "band_gap_eV": 2.74, "gap_is_direct": true, "least_direct_gap_eV": 2.74, "density_g_per_cm3": 4.91, "volume_Å3_per_atom": 11.36, "magnetic_order": "antiferromagnetic", "kind_of_order_is_decided_in_this_method": true, "net_moment_μB_per_formula_unit": 0.0, "dimensions_of_bonding": 3, "is_polar": false, "nearest_neighbours_Å": {"Ti–O": 1.77, "Cr–O": 1.95, "Y–O": 2.31}, "neighbours": {"Y": "8 O at 2.31 to 2.55 Å", "Cr": "6 O (2 at 1.95, 2 at 1.97 and 2 at 1.99 Å) [CrO₆ octahedron, angles 84 to 94°]", "Ti": "5 O (1 at 1.77, 2 at 1.90 and 2 at 1.99 Å) [TiO₅ square pyramid]", "O1": "2 Ti at 1.99 Å (100° apart) and 2 Y at 2.40 Å", "O2": "2 Cr at 1.95 Å (93° apart) and 2 Y at 2.31 and 2.43 Å", "O3": "1 Ti at 1.77 Å and 2 Cr at 1.99 Å", "O4": "1 Ti at 1.90 Å, 1 Cr at 1.97 Å (Ti–O–Cr 127°) and 2 Y at 2.36 and 2.55 Å"}, "shortest_distances_of_other_pairs_Å": {"Cr–Cr": 2.82, "Ti–Ti": 3.06, "Y–Cr": 3.31, "Cr–Ti": 3.42, "Y–Ti": 3.46, "Y–Y": 3.56}, "lowest_mixture_of_other_formulas": [{"formula": "Y2Ti2O7", "space_group": "Fd-3m", "share_of_atoms": 0.688, "formation_energy_eV_per_atom": -3.677, "structure_is_from": "the Materials Project"}, {"formula": "Cr2O3", "space_group": "R-3c", "share_of_atoms": 0.312, "formation_energy_eV_per_atom": -2.375, "structure_is_from": "the Materials Project"}], "energy_above_that_mixture_meV_per_atom": -12}, "notes_on_the_results": {"notes": ["Through its 8 O, Y shares edges with 3 Y, 4 Cr and 2 Ti, and corners with 2 Y and 4 Ti. Through its 6 O, Cr shares edges with 4 Y and 2 Cr, and corners with 4 Ti. Through its 5 O, Ti shares edges with 2 Y and 1 Ti, and corners with 4 Y and 4 Cr.", "The relaxed crystal is itself among the listed phases, one built by analogy with a form of YCrGeO₅.", "Occupations of the d shells' natural orbitals, out of 1 for each spin, with U = 1 eV on Cr and 1.4 eV on Ti: Cr, majority 0.98 × 3, 0.31, 0.30 and minority 0.25 × 2, 0.10 × 2, 0.09; Ti, 0.29, 0.27, 0.21, 0.19, 0.15 in both spins.", "The band gap is direct, at Γ."]}, "run_times": {"relaxation_and_ground_state": ["The learned potential PET-OMat, first guess at the structure, which DFT may not use (32 atoms): 12 s on 4 vCPUs (AMD EPYC).", "r²SCAN+U single point, 6 runs (32 atoms): from 22 s (24 k-points, light settings) to 45 s (24 k-points, spin-polarised, light settings) on 4 vCPUs (AMD EPYC), summing to 3.5 min.", "r²SCAN+U single point, 17 runs (spin-polarised): from 8 s (32 atoms, 24 k-points, light settings) to 40 s (32 atoms, 120 k-points) on 16 vCPUs (AMD EPYC), summing to 7.5 min.", "r²SCAN+U relaxation, 4 runs (spin-polarised): from 21 s (32 atoms, 24 k-points, 5 steps) to 70 s (64 atoms, 16 k-points, 7 steps) on 16 vCPUs (AMD EPYC), summing to 2.7 min.", "r²SCAN+U single point with band energies, 2 runs (32 atoms, 120 k-points, spin-polarised): 46 s (bands at 4 k-points) and 91 s (bands at 52 k-points) on 16 vCPUs (AMD EPYC).", "Together these used 3.6 vCPU-hours."]}}